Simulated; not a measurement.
{"formula": "MoCrIr2", "space_group": "P4/mmm", "property": "orbital make-up of the electronic states", "method": {"name": "r²SCAN, with Löwdin's projections of the states", "program": "our DFT code", "known_error": "In our tests on 61 crystals, our DFT code and VASP agreed within 0.05 eV on a centre and 1 point on a share nine times in ten, but another choice of orbitals often changes a share by 10 to 60% of itself, and typically moves a centre by 0.1 eV, or by 0.3 for an early metal's d and 0.7 for a metal's p."}, "notes": ["Our DFT code projects the states on free atoms' orbitals, made orthogonal by Löwdin's method, and our own script averages over energy, so counts and shares are approximate.", "A shell's centre is the mean energy of the middle 80% of its filled states, over all its element's atoms, and its marks are the means around their 10% and 90% points. Its count includes its share of the bonds, so a formally empty shell has one too.", "Energies are from the Fermi level, and states are counted down to −12 eV, or −17 for Mo 4d and Cr 3d. A shell may have gaps between its marks, so its centre is a mean and needn't be a level. Weight in a distant band can pull a mark far out, and the centre too.", "Densities of states are of both spins, and are converged to about 5%, except beside narrow peaks and in dips. Those at the Fermi level are averaged over about 0.1 eV, so beside a steep edge they take in its tail.", "The rest of the states lies in shells that aren't named, such as most elements' outer s, or in no orbital, as between the atoms. Most metals' empty p shells aren't projected on, so their neighbours' counts and shares take in part of that weight.", "These states are calculated without spin–orbit coupling, which would split Ir 5d.", "The remaining notes are on the crystal's structure and ground state.", "r²SCAN puts the magnetic metals Cr, Fe and Co too low in energy beside many of their compounds, so one that has been made can seem unstable, most of all where that element is among its competing phases.", "r²SCAN can give a metal moments that are too large, or that the real one lacks, and can choose the wrong order."], "values": {"filled_shells": {"Mo 4d": {"electrons_per_atom": 5.2, "centre_eV": -3.06, "lower_mark_eV": -5.8, "upper_mark_eV": -0.6}, "Cr 3d": {"electrons_per_atom": 4.9, "centre_eV": -2.03, "lower_mark_eV": -4.8, "upper_mark_eV": -0.4}, "Ir 5d": {"electrons_per_atom": 7.9, "centre_eV": -3.35, "lower_mark_eV": -5.6, "upper_mark_eV": -0.9}}, "states_at_the_fermi_level_per_eV_per_atom": 0.71, "mean_states_per_eV_per_atom_in_ranges_from_the_fermi_level": {"−1.5 to 0 eV": 1.14, "−0.3 to 0 eV": 0.9, "0 to 0.3 eV": 0.62, "0 to 1.5 eV": 0.63}, "shares_at_the_fermi_level_percent": {"Ir 5d": 36, "Mo 4d": 26, "Cr 3d": 24, "the rest": 14}, "states_at_the_fermi_level_per_eV_per_atom_of_its_element": {"Mo 4d": 0.74, "Cr 3d": 0.69, "Ir 5d": 0.51}}, "structure": {"cell": {"a": 2.748, "c": 7.539}, "sites": [["Mo", "1a", 0, 0, 0], ["Cr", "1b", 0, 0, 0.5], ["Ir", "2h", 0.5, 0.5, 0.2538]], "relaxed_in": "r²SCAN", "starting_structure": "a calculated one from the Alexandria database"}, "ground_state": {"method": "r²SCAN", "program": "our DFT code", "energy_above_hull_meV_per_atom": 28, "magnetic_order": "antiferromagnetic"}, "notes_on_the_results": {"notes": ["Within 1.5 eV of the Fermi level the density of states, per eV and atom and averaged over about 0.1 eV, is highest (1.42) at −0.90 eV. Within 1.5 eV of the Fermi level it is lowest (0.51) at +0.50 eV."]}, "run_times": {"this_property": ["Our DFT code, r²SCAN single point with density of states (8 atoms, 405 k-points, 2,601-point k-mesh for the density of states, spin-polarised): 36 s on 16 vCPUs (Intel Xeon)."]}}